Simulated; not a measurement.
{"formula": "Y2Co2SnSiC", "space_group": "Cm", "property": "band gap", "method": {"name": "HSE06, without phonons or spin–orbit coupling", "program": "dft", "known_error": "In our tests HSE06 closed several narrow gaps, of up to 0.3 eV, and an optical one of 0.75 eV. A zero can also be false where the real crystal has a lower symmetry."}, "notes": ["The remaining notes are on the crystal's structure and ground state.", "r²SCAN puts the magnetic metals Cr, Fe and Co too low in energy beside many of their compounds, so one that has been made can seem unstable, most of all where that element is among its competing phases.", "r²SCAN can give a metal moments that are too large, or that the real one lacks, and can choose the wrong order."], "values": {"band_gap_eV": 0.0, "sizes_of_the_largest_moments_within_atomic_spheres_μB": {"Co": 1.41}}, "structure": {"cell": {"a": 10.952, "b": 3.975, "c": 6.993, "beta": 128.89}, "sites": [["Y", "2a", 0, 0, 0], ["Y", "2a", 0.1156, 0, 0.5736], ["Co", "2a", 0.3558, 0, 0.1737], ["Co", "2a", 0.7323, 0, 0.3361], ["Sn", "2a", 0.3994, 0, 0.5806], ["Si", "2a", 0.7237, 0, 0.9968], ["C", "2a", 0.5489, 0, 0.272]], "relaxed_in": "r²SCAN", "starting_structure": "a calculated one from the Open Quantum Materials Database"}, "ground_state": {"method": "r²SCAN", "program": "dft", "energy_above_hull_meV_per_atom": 103, "band_gap_eV": 0.0, "band_gap_with_spin_orbit_eV": 0.0, "magnetic_order": "antiferromagnetic"}, "run_times": {"this_property": ["HSE06 single point with band energies (14 atoms, 80 k-points, bands at 7 k-points, spin-polarised): 2.1 min on 16 vCPUs (Intel Xeon).", "HSE06 single point (14 atoms, 80 k-points, spin-polarised): 2.0 min on 16 vCPUs (Intel Xeon).", "Together these used 65 vCPU-minutes."]}}